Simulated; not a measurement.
{"formula": "In5As3S3", "space_group": "Pmm2", "property": "Seebeck coefficient against doping and temperature", "of": {"carriers": "holes"}, "method": {"name": "Boltzmann equation at a constant relaxation time, on HSE06's bands with spin–orbit coupling, as our own script fitted them to its levels and r²SCAN's", "program": "The DFT code and BoltzTraP2 26.3.1", "known_error": "In our tests on 16 doped crystals with gaps under 1 eV in r²SCAN, it missed 66 measured coefficients by 20 μV/K in the median, and nine in ten by under 70. Our checks add no k-points between the lines that a note describes, so a value can occasionally be off by several times what they show, above all where many bands cross near an edge, as in a supercell."}, "notes": ["Each mass is that of one parabolic band with as many holes and the same conductivity or Seebeck coefficient.", "While one sign of carrier conducts, the coefficient depends on how the relaxation time changes with energy, and not on its length. The second set of values has scattering in proportion to the density of states, which in doped crystals missed measurements by more, nearly always falling short, and sometimes had the wrong sign.", "The highest power factor is sought among the dopings of 10¹⁷ to 10²¹ per cm³ that give the coefficient the carriers' own sign, and leave the Fermi level within 0.5 eV of the gap.", "Doping only moves the Fermi level in the static crystal's bands, which is crude at 10²¹ per cm³. Phonon drag and polarons are left out, and whether the crystal can be so doped or so heated isn't calculated."], "caution": "Some of these results are doubtful; see the notes after them.", "structure": {"cell": {"a": 4.167, "b": 12.451, "c": 5.933}, "sites": [["In", "1a", 0, 0, 0], ["In", "2g", 0, 0.3485, 0.0274], ["In", "2h", 0.5, 0.1768, 0.5052], ["As", "1c", 0.5, 0, 0.2634], ["As", "2g", 0, 0.1779, 0.7669], ["S", "1b", 0, 0.5, 0.7775], ["S", "2h", 0.5, 0.3461, 0.2776]], "relaxed_in": "r²SCAN+rVV10", "starting_structure": "a calculated one, made by putting other elements into a structure from the Materials Project or the Crystallography Open Database and relaxing it with the learned potential PET-OMat"}, "values": {"net_doping_per_cm3": [1e+18, 1e+19, 1e+20, 1e+21], "seebeck_coefficient_microvolt_per_K": {"300 K": [433, 236, 69, null], "600 K": [503, 305, 119, 33], "900 K": [538, 345, 153, 52]}, "seebeck_coefficient_with_scattering_by_density_of_states_microvolt_per_K": {"300 K": [420, 223, 62, null], "600 K": [489, 292, 107, -96], "900 K": [487, 326, 131, -70]}, "seebeck_coefficient_by_axis_microvolt_per_K": {"a": {"300 K": [432, 235, 69, null], "600 K": [502, 304, 118, 24], "900 K": [539, 344, 151, 41]}, "b": {"300 K": [null, null, null, null], "600 K": [null, null, null, null], "900 K": [null, null, null, null]}, "c": {"300 K": [436, 239, 69, null], "600 K": [506, 308, 121, 48], "900 K": [538, 350, 158, 70]}}, "conductivity_over_relaxation_time_1e18_per_ohm_m_s": {"300 K": [0.096, 0.94, 8.1, null], "600 K": [0.087, 0.86, 8.0, 30], "900 K": [0.08, 0.79, 7.4, 30]}, "conductivity_over_relaxation_time_by_axis_1e18_per_ohm_m_s": {"a": {"300 K": [0.24, 2.4, 20, null], "600 K": [0.22, 2.2, 20, 71], "900 K": [0.2, 2.0, 18, 70]}, "b": {"300 K": [null, null, null, null], "600 K": [null, null, null, null], "900 K": [null, null, null, null]}, "c": {"300 K": [0.045, 0.44, 4.0, null], "600 K": [0.041, 0.41, 3.9, 17], "900 K": [0.039, 0.38, 3.6, 17]}}, "undoped_seebeck_coefficient_microvolt_per_K": {"600 K": -303, "900 K": -199}, "undoped_seebeck_coefficient_with_scattering_by_density_of_states_microvolt_per_K": {"600 K": -780, "900 K": -518}, "undoped_seebeck_coefficient_by_axis_microvolt_per_K": {"a": {"600 K": 44, "900 K": 55}, "b": {"600 K": -916, "900 K": -646}, "c": {"600 K": -554, "900 K": -385}}, "undoped_conductivity_over_relaxation_time_1e18_per_ohm_m_s": {"600 K": 0.00026, "900 K": 0.01}, "undoped_conductivity_over_relaxation_time_by_axis_1e18_per_ohm_m_s": {"a": {"600 K": 0.00042, "900 K": 0.016}, "b": {"600 K": 0.00015, "900 K": 0.0058}, "c": {"600 K": 0.00021, "900 K": 0.0082}}, "undoped_carriers_of_each_sign_per_cm3": {"600 K": 910000000000000.0, "900 K": 3.9e+16}, "fermi_level_below_the_valence_band_top_eV": {"300 K": [-0.08, -0.01, 0.11, null], "600 K": [-0.2, -0.07, 0.1, 0.49], "900 K": [-0.33, -0.15, 0.07, 0.45]}, "conductivity_mass_in_electron_masses": {"300 K": [0.29, 0.3, 0.35, null], "600 K": [0.32, 0.33, 0.35, 0.93], "900 K": [0.35, 0.36, 0.38, 0.93]}, "seebeck_mass_in_electron_masses": {"300 K": [0.62, 0.6, 0.51, null], "600 K": [0.54, 0.53, 0.48, 0.55], "900 K": [0.49, 0.49, 0.45, 0.59]}, "highest_power_factor_over_relaxation_time_1e10_W_per_m_K2_s": {"300 K": 5.9, "600 K": 12, "900 K": 17}, "doping_at_that_power_factor_per_cm3": {"300 K": 2e+19, "600 K": 5e+19, "900 K": 8e+19}, "seebeck_coefficient_at_that_power_factor_microvolt_per_K": {"300 K": 169, "600 K": 165, "900 K": 171}, "gap_of_these_bands_eV": 0.98}, "ground_state": {"method": "r²SCAN+rVV10", "program": "dft", "energy_above_hull_meV_per_atom": 55, "magnetic_order": "none"}, "notes_on_the_results": {"notes": ["The bands are r²SCAN's, corrected by a fit to HSE06's own levels at 50 k-points. Near the edges the fit misses a point that is left out of it by about 11 meV, on average.", "The bands have a gap of 0.98 eV, against a gap of 0.66 eV in r²SCAN with spin–orbit coupling. HSE06 was made self-consistent on a thin k-mesh, which can widen a narrow gap by about 0.05 eV.", "The sums count the calculated bands' states within 1.2 eV of the band edges, with BoltzTraP2's limit on the Fermi function's argument (fd._FD_XMAX) set to 60. For the second set, our script finds the mean squared velocity at each energy in bins of 0.005 meV, on up to eight randomly shifted k-meshes.", "BoltzTraP2 interpolated the bands from 206 k-points that symmetry leaves distinct, and misses further points near the edges by about 3 meV. The crystal's lattice planes lie up to 12.5 Å apart, so each k-point near a band edge was put on a line of 12 across the zone, at right angles to those planes. As a check, the sums were repeated with lines of half as many, and with a Fourier series that is smoother from one line to the next, each time with other random shifts. That changes the given tables of Seebeck coefficients and conductivities by 4% or less, with a coefficient's size taken as at least 86 μV/K and at most 500. Any that it changes by over 5%, or doesn't give, is null, as is an axis's coefficient wherever its conductivity is. So is any mass or power factor that rests on one, or itself changes by over 10%, or whose best doping isn't settled. The values along an axis are null wherever it conducts under 2% as well as the best, since the fit's errors of a few meV can exceed the bands' own dispersion along it.", "At 900 K and light doping, the undoped crystal's own electrons and holes shrink the second set's values. Those values then hang on the gap.", "The undoped values hang on the gap, and the coefficient above all on the assumption that electrons and holes have the same relaxation time. At 600 and 900 K they hold only for a perfect crystal, since a real one's defects can outnumber so few carriers. At 300 K so few carriers cross the gap that they aren't given.", "A Seebeck coefficient is also null where the Fermi level would lie over 0.5 eV beyond the gap, which wasn't calculated.", "The values without an axis are for grains of all orientations side by side. It can conduct under 5% as well along b as it does at best, so the coefficient there is of little use, and a few carriers of the other sign can set it.", "The remaining notes are on the crystal's structure and ground state.", "At its size, the gap in r²SCAN+rVV10 is typically 20 to 40% too narrow, by our tests, and can be under half the real one."]}, "run_times": {"this_property": ["r²SCAN single point, 2 runs (11 atoms): 13 s (32 k-points) and 29 s (150 k-points) on 4 vCPUs (AMD EPYC).", "r²SCAN single point with band energies (11 atoms, 72 k-points, bands at 111 k-points): 17 s on 16 vCPUs (AMD EPYC).", "r²SCAN single point with band energies (11 atoms, 72 k-points, bands at 15 k-points): 14 s on 4 vCPUs (AMD EPYC).", "r²SCAN+SOC single point with band energies, 7 runs (11 atoms, 64 k-points): from 28 s (bands at 8 k-points) to 67 s (bands at 70 k-points) on 16 vCPUs, summing to 5.4 min.", "Gaussian-process model of a hybrid's correction to the bands, 4 runs: 1 to 2 s each on 4 vCPUs, summing to 7 s.", "HSE06+SOC single point with band energies, 3 runs (11 atoms, 18 k-points, light settings): from 5.3 min (bands at 12 k-points) to 7.4 min (bands at 18 k-points) on 16 vCPUs (AMD EPYC), summing to 19 min.", "BoltzTraP2, band interpolation and Boltzmann transport, 3 runs (11 atoms, 14 bands): from 23 s to 36 s (both of those: 206 irreducible k-points) on 4 vCPUs (AMD EPYC), summing to 83 s.", "Together these used 6.7 vCPU-hours."]}}